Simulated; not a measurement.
{"formula": "HfO2", "space_group": "Pca2_1", "property": "a dopant's or impurity's charge states, levels and formation energy", "of": {"defect": "Sr on Hf's site"}, "series": ["Guests on Hf's site in HfO2 (Pca2_1)", "Sr on Hf's site in different crystals"], "results": {"r²SCAN": {"method": {"name": "r²SCAN supercell at one k-point, searched from several starting structures in PBEsol, with more supplied afterwards, corrected for its size, and set against HSE06's band edges, with the energies of the states that are stable or nearly so from a larger supercell of 192 atoms", "program": "VASP 6.6.1 for the supercells and the alignment of the band edges, and our DFT code for the host's permittivities, gap in HSE06 and competing phases, with our own scripts for the search, the relaxations and the size correction", "known_error": "As it's run here, against 16 measured levels of s and p elements on a site (12 in Si or Ge), this method was 0.09 eV off on average, or 7% of the gap (34% at worst), where guessing mid-gap is 31% off. That passed our mark. It gave no value for 2 more. The tests of the method as it's run here weren't blind: the calculation, and our rules for which values count, were refined after results on those cases had been seen, though nothing was fitted to them. Localised holes have come out as much as 0.8 eV too deep, which for Zn in Ga₂O₃ was 108% of the measured depth. Formation energies were checked only for 8 interstitial 3d metals in Si, and were 0.43 eV (16%) from measured ones on average, and mostly too low.", "formation_energies": "They are VASP's, all lowered by 0.01 eV, which is our DFT code's difference from it on single points at a charge of −2, each with its own elements. That is because VASP's PAW files here are lighter."}, "values": {"host_band_gap_in_HSE06_eV": 6.08, "stable_charges": [0, -1, -2], "further_charges_may_be_stable": true, "transition_levels": [{"charges": "0/-1", "above_valence_band_eV": null, "below_conduction_band_eV": null}, {"charges": "-1/-2", "rests_on": "the carrier's orbital in the distorted cell without it, which avoids self-interaction", "above_valence_band_eV": 1.31, "below_conduction_band_eV": 4.77, "kind": "hole localised at the defect"}], "formation_energy_with_fermi_level_at_valence_band_top_eV": {"0": 4.55, "-1": 5.35, "-2": 6.67}, "formation_energy_with_fermi_level_in_mid_gap_eV": 0.58, "growth_for_these_energies": {"favours_the_defect": "most", "chemical_potentials_from_elements_at_0_K_eV": {"Sr": -5.78, "Hf": -9.15}, "in_equilibrium_with": ["O₂ gas at 1000 K and 1 bar", "solid SrHfO₃ from the Materials Project"]}, "unpaired_electrons": {"0": 0, "-1": 1, "-2": 0}, "capture_of_a_carrier": {"charge_before": -1, "captures": "electron", "zero_phonon_line_eV": 4.77, "relaxation_energy_eV": 1.37, "mean_phonon_energy_meV": 65, "huang_rhys_factor": 21.0, "classical_barrier_to_nonradiative_capture_eV": 2.1, "emission_peak_if_radiative_eV": 3.39, "emission_width_at_300_K_eV": 0.76}}, "bader_charges": {"method": "Bader's partition of r²SCAN's density in our DFT code, on VASP's structures and spins, in units of e. They are usually much smaller than formal charges.", "by_the_cell's_charge": {"+2": {"guest": 1.62, "atom_that_it_replaces": 2.74, "nearest_neighbours": [{"element": "O", "count": 8, "mean_charge": -1.13, "in_the_perfect_crystal": -1.37}]}, "+1": {"guest": 1.62, "atom_that_it_replaces": 2.74, "nearest_neighbours": [{"element": "O", "count": 8, "mean_charge": -1.23, "in_the_perfect_crystal": -1.37}]}, "0": {"guest": 1.61, "atom_that_it_replaces": 2.74, "nearest_neighbours": [{"element": "O", "count": 7, "mean_charge": -1.27, "in_the_perfect_crystal": -1.37}]}, "−2": {"guest": 1.58, "atom_that_it_replaces": 2.74, "nearest_neighbours": [{"element": "O", "count": 7, "mean_charge": -1.36, "in_the_perfect_crystal": -1.37}]}}}, "second_code": {"method": "Our DFT code repeated the stable states in r²SCAN as single points on VASP's structures and spins, with its own PAW files and its own energies of the elements. It then searched each for a lower electronic state, with the spin free and the atoms held. The structures, the band edges, any change in a larger supercell and any hydrogen-like estimate are taken from the first calculation, so those aren't checked. For a localised carrier only the closed shell at its structure was repeated, since its energy is taken from that.", "levels_above_valence_band": {"(−1/−2)": {"VASP_eV": 1.31, "dft_eV": 1.32, "difference_as_percent_of_the_gap": 0.2}}, "formation_energy_from_the_elements_in_mid_gap": {"VASP_eV": 3.96, "dft_eV": 3.95, "difference_as_percent": -0.2}, "search_by_charge": {"+2": "It found no state more than 0.05 eV lower.", "+1": "It found no state more than 0.05 eV lower.", "0": "It found no state more than 0.05 eV lower.", "−2": "It found no state more than 0.05 eV lower."}}}, "HSE06": {"method": {"name": "HSE06 supercell at one k-point, with the atoms relaxed from where r²SCAN left them after a search in PBEsol, and from the structures that were supplied afterwards, and corrected for its size, with r²SCAN's changes of energy in a larger supercell of 192 atoms", "program": "Our DFT code, after the semilocal runs in VASP 6.6.1, with our own scripts for the search, the relaxations and the size correction", "known_error": "As it's run here, against 18 measured levels of s and p elements on a site (13 in Si or Ge), this method was 0.08 eV off on average, or 9% of the gap (36% at worst), and mostly too high, where guessing mid-gap is 32% off. That passed our mark. The tests of the method as it's run here weren't blind: the calculation, and our rules for which values count, were refined after results on those cases had been seen, though nothing was fitted to them. It usually binds a localised hole less deeply than the study in r²SCAN does."}, "values": {"host_band_gap_eV": 6.09, "stable_charges": null, "transition_levels": [{"charges": "+1/0", "above_valence_band_eV": null, "below_conduction_band_eV": null}, {"charges": "0/-2", "above_valence_band_eV": 1.19, "below_conduction_band_eV": 4.9}]}}, "DD-RSH-CAM": {"method": {"name": "DD-RSH-CAM supercell at one k-point, with the atoms relaxed from where r²SCAN left them after a search in PBEsol, and from the structures that were supplied afterwards, and corrected for its size, with r²SCAN's changes of energy in a larger supercell of 192 atoms", "program": "Our DFT code, after the semilocal runs in VASP 6.6.1, with our own scripts for the search, the relaxations and the size correction", "known_error": "As it's run here, against 16 measured levels of s and p elements on a site (13 in Si or Ge), this method was 0.10 eV off on average, or 10% of the gap (42% at worst), and mostly too high, where guessing mid-gap is 31% off. That passed our mark. It gave no value for 2 more. The tests of the method as it's run here weren't blind: the calculation, and our rules for which values count, were refined after results on those cases had been seen, though nothing was fitted to them. Localised holes have come out over 1 eV too deep, which for Li in MgO is over 150% of the measured depth."}, "values": {"host_band_gap_eV": 7.12, "stable_charges": null, "transition_levels": [{"charges": "+1/0", "above_valence_band_eV": null, "below_conduction_band_eV": null}, {"charges": "0/-2", "above_valence_band_eV": 1.9, "below_conduction_band_eV": 5.23}]}}}, "agreement": "This defect has no settled list of stable charges in HSE06 or DD-RSH-CAM, so the functionals aren't compared on those, or on whether it has donor or acceptor levels. The one level that can be compared is (0/−2): HSE06 and DD-RSH-CAM put it 20% and 27% of the way up their gaps, and differ by 7% of the gap. Levels that aren't settled in r²SCAN, HSE06 and DD-RSH-CAM are left out of this comparison, and may differ more. These results aren't independent: they share the structures that were supplied, the hybrids otherwise start from r²SCAN's structures and spins, or from each other's, and try no other charge, and r²SCAN takes HSE06's band edges.", "formation_energy_from_the_elements_in_mid_gap": {"about": "The guest comes from its element at 0 K, and any atom that it replaces returns to its own, so no compound limits their chemical potentials. The Fermi level is in the middle of HSE06's gap, and each method has its own lowest charge there. The elements have r²SCAN's structures and magnetic orders in each method, but for weak moments and moves worth under 0.05 eV, and any change that r²SCAN found in a larger supercell is added in each. Unless it's noted otherwise, the r²SCAN and rev-vdW-DF2 values are VASP's, shifted by our DFT code's difference from it on single points in r²SCAN. The HSE06 value comes from the same code and supercells as its levels, with no dispersion forces. The rev-vdW-DF2 value comes from single points in VASP on r²SCAN's structures and spins, at each charge within 0.5 eV of the lowest in r²SCAN. HSE06's and rev-vdW-DF2's formation energies haven't been checked against measurements. HSE06's value rests on elemental Hf, and a hybrid is poorly suited to a metal with partly filled d bands.", "r²SCAN": {"program": "VASP, shifted towards our DFT code", "charge": -2, "energy_eV": 3.95}, "HSE06": {"program": "our DFT code", "charge": -2, "energy_eV": 4.18, "by_charge_with_fermi_level_at_valence_band_top_eV": {"0": 7.9, "−2": 10.27}}, "rev-vdW-DF2": {"program": "VASP, shifted towards our DFT code", "charge": -2, "energy_eV": 3.62}, "agreement": {"on_the_sign": "they agree", "spread_eV": 0.56, "spread_as_percent_of_the_mean_size": 14}}, "explaining_quantities": {"about": "These are for the first supercell, and the charges that came out stable, except those whose energy is only an estimate. Each functional relaxes from the last one's structure, and stops once it's predicted to gain under 8 meV more (16 in r²SCAN, after its first step), so distances may be a few hundredths of an Å off its own minimum, or still the last one's. One k-point can split bonds that should be equal, by as much as 6% for a soft centre in a narrow gap, and so a splitting of that size doesn't show a real distortion. A guest's move off its site may be false too. Orbitals are Kohn–Sham ones at the supercell's one k-point, which misses the band edges, and count from that functional's own valence-band top with no correction for the cell's charge, so they aren't transition levels. The nearest atoms needn't all be bonded.", "host_band_edges_on_r²SCAN's_structure_with_the_mean_potentials_aligned": {"r²SCAN": {"valence_band_top_eV": 0.0, "conduction_band_bottom_eV": 4.9}, "HSE06": {"valence_band_top_eV": -0.73, "conduction_band_bottom_eV": 5.36}}, "host_static_permittivity_in_r²SCAN_principal_values": [19.2, 22.0, 23.7], "r²SCAN": {"moments_and_shares": "within VASP's atomic spheres", "nearest_atoms_of_the_replaced_atom_Å": {"O": [2.03, 2.11, 2.13, 2.13, 2.14, 2.23, 2.26]}, "by_charge": {"+2": {"is_settled": false, "nearest_atoms_Å": {"O": [2.37, 2.39, 2.42, 2.42, 2.45, 2.51, 2.61, 2.67]}, "guest_off_its_site_Å": 0.56, "largest_move_of_a_host_atom_Å": 1.02, "the_cell's_moment_μB": 0, "highest_filled_orbital": {"eV": -0.07, "percent_on_the_guest": 0}, "lowest_empty_orbital": {"eV": 3.49, "percent_on_the_guest": 5}}, "+1": {"is_settled": false, "nearest_atoms_Å": {"O": [2.34, 2.36, 2.43, 2.46, 2.52, 2.53, 2.64, 2.81]}, "guest_off_its_site_Å": 0.3, "largest_move_of_a_host_atom_Å": 0.92, "the_cell's_moment_μB": 1, "moment_on_the_guest_μB": 0.0, "highest_filled_orbital": {"eV": -0.07, "percent_on_the_guest": 0}, "lowest_empty_orbital": {"eV": 0.56, "percent_on_the_guest": 1}}, "0": {"nearest_atoms_Å": {"O": [2.34, 2.37, 2.41, 2.45, 2.53, 2.54, 2.61, 2.86]}, "guest_off_its_site_Å": 0.3, "largest_move_of_a_host_atom_Å": 0.89, "the_cell's_moment_μB": 0, "highest_filled_orbital": {"eV": -0.04, "percent_on_the_guest": 0}, "lowest_empty_orbital": {"eV": 3.55, "percent_on_the_guest": 4}}, "-1": {"nearest_atoms_Å": {"O": [2.31, 2.32, 2.38, 2.42, 2.44, 2.45, 2.47]}, "guest_off_its_site_Å": 0.15, "largest_move_of_a_host_atom_Å": 0.45, "percent_of_the_trapped_carrier_on_the_guest": 6}, "-2": {"no_atom_moved_in_this_functional": true, "nearest_atoms_Å": {"O": [2.24, 2.31, 2.39, 2.42, 2.44, 2.45, 2.46]}, "guest_off_its_site_Å": 0.1, "largest_move_of_a_host_atom_Å": 0.34, "the_cell's_moment_μB": 0, "highest_filled_orbital": {"eV": 0.03, "percent_on_the_guest": 2}, "lowest_empty_orbital": {"eV": 5.03, "percent_on_the_guest": 0}}}}, "HSE06": {"moments_and_shares": "Hirshfeld's and Voronoi's, in our DFT code", "nearest_atoms_of_the_replaced_atom_Å": {"O": [2.03, 2.11, 2.13, 2.13, 2.14, 2.23, 2.25]}, "by_charge": {"+2": {"is_settled": false, "nearest_atoms_Å": {"O": [2.37, 2.39, 2.41, 2.41, 2.44, 2.52, 2.61, 2.66]}, "guest_off_its_site_Å": 0.57, "largest_move_of_a_host_atom_Å": 1.03, "the_cell's_moment_μB": 0, "highest_filled_orbital": {"eV": -0.06, "percent_on_the_guest": 0}, "lowest_empty_orbital": {"eV": 5.59, "percent_on_the_guest": 0}}, "+1": {"is_settled": false, "nearest_atoms_Å": {"O": [2.33, 2.35, 2.41, 2.46, 2.5, 2.52, 2.65, 2.8]}, "guest_off_its_site_Å": 0.3, "largest_move_of_a_host_atom_Å": 0.93, "the_cell's_moment_μB": 1, "moment_on_the_guest_μB": 0.01, "highest_filled_orbital": {"eV": -0.06, "percent_on_the_guest": 0}, "lowest_empty_orbital": {"eV": 1.95, "percent_on_the_guest": 1}}, "0": {"is_settled": false, "nearest_atoms_Å": {"O": [2.32, 2.35, 2.4, 2.44, 2.51, 2.53, 2.63, 2.86]}, "guest_off_its_site_Å": 0.29, "largest_move_of_a_host_atom_Å": 0.89, "the_cell's_moment_μB": 0, "highest_filled_orbital": {"eV": -0.03, "percent_on_the_guest": 0}, "lowest_empty_orbital": {"eV": 5.43, "percent_on_the_guest": 4}}, "-2": {"is_settled": false, "nearest_atoms_Å": {"O": [2.24, 2.31, 2.38, 2.4, 2.44, 2.44, 2.44]}, "guest_off_its_site_Å": 0.1, "largest_move_of_a_host_atom_Å": 0.33, "the_cell's_moment_μB": 0, "highest_filled_orbital": {"eV": 0.03, "percent_on_the_guest": 1}, "lowest_empty_orbital": {"eV": 6.21, "percent_on_the_guest": 0}}}}, "DD-RSH-CAM": {"moments_and_shares": "Hirshfeld's and Voronoi's, in our DFT code", "nearest_atoms_of_the_replaced_atom_Å": {"O": [2.03, 2.11, 2.12, 2.13, 2.14, 2.23, 2.27]}, "by_charge": {"+2": {"is_settled": false, "nearest_atoms_Å": {"O": [2.37, 2.37, 2.4, 2.41, 2.44, 2.54, 2.6, 2.64]}, "guest_off_its_site_Å": 0.56, "largest_move_of_a_host_atom_Å": 1.04, "the_cell's_moment_μB": 0, "highest_filled_orbital": {"eV": -0.06, "percent_on_the_guest": 0}, "lowest_empty_orbital": {"eV": 6.76, "percent_on_the_guest": 0}}, "+1": {"is_settled": false, "nearest_atoms_Å": {"O": [2.33, 2.35, 2.4, 2.45, 2.49, 2.52, 2.68, 2.81]}, "guest_off_its_site_Å": 0.28, "largest_move_of_a_host_atom_Å": 0.94, "the_cell's_moment_μB": 1, "moment_on_the_guest_μB": 0.01, "highest_filled_orbital": {"eV": -0.07, "percent_on_the_guest": 0}, "lowest_empty_orbital": {"eV": 3.52, "percent_on_the_guest": 1}}, "0": {"is_settled": false, "nearest_atoms_Å": {"O": [2.32, 2.36, 2.39, 2.45, 2.51, 2.52, 2.66, 2.85]}, "guest_off_its_site_Å": 0.27, "largest_move_of_a_host_atom_Å": 0.91, "the_cell's_moment_μB": 0, "highest_filled_orbital": {"eV": -0.03, "percent_on_the_guest": 0}, "lowest_empty_orbital": {"eV": 6.72, "percent_on_the_guest": 4}}, "-2": {"is_settled": false, "nearest_atoms_Å": {"O": [2.24, 2.31, 2.39, 2.4, 2.44, 2.44, 2.45]}, "guest_off_its_site_Å": 0.11, "largest_move_of_a_host_atom_Å": 0.33, "the_cell's_moment_μB": 0, "highest_filled_orbital": {"eV": 0.03, "percent_on_the_guest": 1}, "lowest_empty_orbital": {"eV": 7.24, "percent_on_the_guest": 0}}}}}, "structure": {"host": {"relaxed_in": "r²SCAN", "relaxed_by": "our DFT code", "cell": {"a": 5.246, "b": 5.03, "c": 5.059}, "sites": [["Hf", "4a", 0.0325, 0.2329, 0], ["O", "4a", 0.1329, 0.4299, 0.3604], ["O", "4a", 0.2322, 0.9611, 0.75]], "starting_structure": "a calculated one from the Materials Project"}, "defect_in_r²SCAN": {"supercell_vectors_Å": [[10.492, 0.0, 0.0], [5.246, -10.06, 0.0], [5.246, 0.0, -10.118]], "the_16_nearest_atoms_from_the_guest_by_charge_Å": {"+2, not settled": [["O", -1.19, -1.51, 1.39], ["O", 1.4, -1.89, 0.46], ["O", 2.19, 0.68, -0.78], ["O", 1.01, 0.62, 2.11], ["O", -1.36, -1.52, -1.35], ["O", -0.95, 2.17, -0.83], ["O", 1.44, -1.9, -1.07], ["O", -1.6, 1.14, 1.81], ["O", -3.07, 0.46, -0.74], ["O", 0.9, 0.6, -3.19], ["Hf", -2.7, 2.08, 0.37], ["Hf", 0.02, 2.3, 2.61], ["Hf", 0.11, 2.35, -2.68], ["Hf", -2.31, -2.76, 0.04], ["Hf", 2.69, -0.34, -2.43], ["Hf", -2.61, -0.49, 2.6]], "+1, not settled": [["O", -1.35, -1.32, 1.39], ["O", 2.01, 0.9, -0.86], ["O", -1.52, -1.34, -1.33], ["O", 0.96, 0.99, 2.04], ["O", 1.33, -1.7, -1.3], ["O", 1.43, -1.58, 1.37], ["O", -1.05, 2.29, -0.78], ["O", -1.7, 1.31, 1.81], ["O", -3.24, 0.66, -0.72], ["O", 0.73, 0.76, -3.24], ["Hf", 2.48, -0.27, -2.48], ["Hf", -0.16, -2.55, -2.45], ["Hf", -2.46, -2.58, 0.05], ["Hf", -0.18, -2.55, 2.56], ["Hf", 2.49, -0.33, 2.62], ["Hf", -2.83, 2.26, 0.37]], "0": [["O", -1.36, -1.33, 1.35], ["O", 2.02, 0.88, -0.86], ["O", 0.82, 0.86, 2.1], ["O", -1.53, -1.34, -1.36], ["O", 1.43, -1.61, 1.32], ["O", 1.32, -1.71, -1.34], ["O", -1.04, 2.26, -0.8], ["O", -1.78, 1.33, 1.8], ["O", -3.25, 0.65, -0.75], ["O", 0.71, 0.75, -3.26], ["Hf", 2.46, -0.26, -2.51], ["Hf", 2.43, -0.24, 2.56], ["Hf", -0.17, -2.55, -2.49], ["Hf", -2.47, -2.59, 0.02], ["Hf", -0.17, -2.55, 2.52], ["Hf", -0.16, 2.5, 2.59]], "-1": [["O", -0.81, 2.02, -0.77], ["O", -1.44, -1.22, 1.35], ["O", 1.98, 1.0, -0.87], ["O", 0.7, 0.93, 2.12], ["O", -1.61, -1.22, -1.38], ["O", 1.37, -1.54, 1.33], ["O", 1.28, -1.61, -1.37], ["O", -1.95, 1.54, 1.76], ["O", 0.63, 0.9, -3.26], ["Hf", 2.37, -0.12, 2.55], ["Hf", 2.39, -0.12, -2.54], ["O", -3.32, 0.87, -0.71], ["Hf", -0.24, -2.42, -2.52], ["Hf", -0.25, -2.44, 2.52], ["Hf", -2.55, -2.46, 0.0], ["O", -0.76, -3.45, -0.72]], "-2": [["O", -0.88, 1.88, -0.87], ["O", -1.46, -1.18, 1.34], ["O", 1.96, 1.04, -0.9], ["O", 0.68, 0.97, 2.11], ["O", 1.25, -1.56, -1.4], ["O", 1.38, -1.52, 1.34], ["O", -1.65, -1.2, -1.39], ["O", -1.98, 1.59, 1.73], ["Hf", 2.35, -0.08, 2.53], ["Hf", 2.35, -0.06, -2.56], ["Hf", -0.27, -2.41, 2.51], ["Hf", -0.27, -2.39, -2.54], ["O", 0.61, 0.96, -3.32], ["Hf", -2.57, -2.43, -0.01], ["Hf", 2.68, -2.38, -0.04], ["O", -0.79, -3.42, -0.74]]}}}, "notes": {"on all the methods": ["Charges from +2 to −2 were calculated, in a supercell of 96 atoms whose images lie 10.5 Å apart. There, at one mean-value k-point, away from Γ, VASP relaxed 95 defect structures with PBEsol, and then, with r²SCAN, the best at each charge that the defect held. A relaxation stops, often at its first step in the second functional, once it is predicted to gain under 4 meV more in the first or 8 meV in the second (16 after its first step), and that gain is counted. One that runs out of steps may have up to 50 meV left. The size correction (after Kumagai and Oba) uses a static permittivity of 19 to 24 by axis. Of the structures in PBEsol, 44 began from random distortions, at charges of +2, +1, 0, −1 and −2, and 29 of these came to no usable end. Where PBEsol left other forms near the best there, the lowest few were relaxed in r²SCAN too. That stage found no clearly lower state that is counted. After all that, two more structures were supplied, since other runs of ours suggested a lower state or a further stable charge. At +1 and 0 there were two from a separate search of ours for the same defect, in r²SCAN and HSE06, whose moves of the atoms were copied from a wider supercell. Each was relaxed in r²SCAN in the first supercell and, if it was sound there, in the larger one, which decides. That lowered r²SCAN's own state by 0.51 eV at +1 and 0.57 eV at 0. No such find was supplied at other charges, whose changes in the larger supercell stay as they were.", "This Sr has no valence electron left to give once the defect's charge is −2, so at 0 and +2 the further holes are on the host's atoms.", "Only the nearest neighbours are listed, so longer bonds may be left out.", "Every value leaves out spin–orbit coupling, which in r²SCAN narrows the host's gap by 0.05 eV (1%).", "The host was relaxed with its symmetry kept. On a coarser k-mesh that both codes took, VASP's gap with the supercell's PAW files differs from our DFT code's in HSE06 by −0.092 eV (−1.5%), and in DD-RSH-CAM by −0.169 eV (−2.4%). The conduction-band bottom is set by our DFT code's gap, so depths below it from VASP's cells would change by as much against VASP's own.", "DD-RSH-CAM's share of exact exchange comes from the electronic permittivity in r²SCAN, and wasn't made self-consistent. Fitted to the screening in the random-phase approximation on r²SCAN's bands, its inverse range is 1.53 Å⁻¹.", "The search can still miss a lower structure. In 91 settled defects of a random sample, twelve further random starting structures at each charge that they held lowered the least energy at some Fermi level by over 0.1 eV in 11, in r²SCAN's first supercell. The median of those falls was 0.4 eV (17% of the gap), and the largest 1.9 eV. Counting unstable charges too, 27 of 424 states fell by over 0.1 eV. This record's values include no such further random structures.", "To scale any error here, 0.1 eV is 1.6% of this crystal's gap in HSE06. The tests and other runs of ours that the methods' notes cite mostly used earlier builds of the programs."], "on r²SCAN": ["Aligned by the mean electrostatic potential, HSE06's valence-band top lies 0.73 eV below r²SCAN's, and its conduction-band bottom 0.46 eV above r²SCAN's, whose gap is 4.90 eV with the supercell's settings. Unless it is said below, a deep level stays put while those edges move, so its depth changes by that edge's shift.", "With r²SCAN, VASP also relaxed the states that are stable or nearly so in a larger supercell, of 192 atoms whose images lie 14.3 Å apart, and corrected them likewise. That changed their energies by +0.13 eV at +2, −0.05 eV at +1, −0.01 eV at 0, −0.03 eV at −1, −0.01 eV at −1 with the hole trapped and −0.07 eV at −2. The results include those changes, while the structures and the relaxation that follows a capture are the first cell's. Any other charge takes the change of the nearest one that was repeated without a trapped carrier. Counting from the valence-band top, the first cell alone gave (+2/+1) at 0.36 eV; (+1/0) at 0.74 eV; (0/−1) unsettled at 0.81 eV; (−1/−2) at 1.37 eV. Not all of that is settled. A still larger cell might move (+2/+1) by up to as much again, either way.", "The level (0/−1) isn't settled, since if the localised hole comes out too deep, it comes out too near the valence band. The crossing (0/−2) doesn't depend on that, and lies 1.06 eV above the valence-band top. At the level (−1/−2) the hole is localised on a pair of O that were 2.41 Å apart. Its energy is taken from the orbital that it empties, in the distorted cell with that orbital filled, since r²SCAN would spread it out, and moves with the valence-band top from r²SCAN to HSE06.", "At a charge of −2, it has 7 O at 2.24 to 2.46 Å, where Hf had 7 O at 2.03 to 2.24 Å. At a charge of 0, it has 7 O at 2.34 to 2.61 Å, where Hf had 7 O at 2.03 to 2.24 Å, and lies 0.3 Å off the site, and one O atom has moved 0.9 Å away from the defect's site, and two O have formed a bond of 1.48 Å. At a charge of +1, with one unpaired electron and 77% of the atoms' spin on two O, it has 8 O at 2.34 to 2.81 Å, where Hf had 7 O at 2.03 to 2.24 Å, and lies 0.3 Å off the site, and one O atom has moved 0.9 Å away from the defect's site, and two O have formed a bond of 1.48 Å. At a charge of +2, it has 8 O at 2.37 to 2.67 Å, where Hf had 7 O at 2.03 to 2.24 Å, and lies 0.6 Å off the site, and 2 O atoms have moved 0.9 to 1.0 Å off their sites, and two O have formed a bond of 1.50 Å. At a charge of −1 the defect has the localised hole. It is shared by two O, which close from 2.41 to 2.11 Å and hold 50% and 27% of its orbital.", "At a charge of −1 the defect can capture an electron from the conduction-band bottom, which frees 4.77 eV. The atoms then move, by 3.1 amu^½ Å in mass-weighted distance, and give 1.37 eV to phonons, so the emission peaks at 3.39 eV. Of that relaxation, 0.28 eV is the correction for the cell's size, mostly for the ions' polarisation beyond it. The motion and its forces are only those within the cell. By the forces that set off that motion, the phonons' mean energy is 65 meV, and so the Huang–Rhys factor is 21. That makes the band 0.71 eV wide at half its height in the cold, and 0.76 eV at 300 K. The two states' parabolas cross 2.1 eV up, which is the classical barrier to capture without light. Any error in HSE06's gap passes into these energies. Stiff modes rule the phonons' mean energy, so the Huang–Rhys factor is a lower bound. The electron is taken from its band's edge, though by this method it first traps itself in this crystal, by 0.36 eV, which would lower the zero-phonon line by as much. In our tests of an earlier version of this method in GaN, emission peaks were 0.15 to 0.9 eV too low, or 4 to 26% of its gap.", "At a charge of +1, but for the move of the valence-band top to HSE06's, holes are bound hardly more deeply than in the perfect crystal, if at all, and may lie on the host. So that charge isn't counted. At a charge of +2, some of the holes are in a bond between the host's own O atoms. In r²SCAN the lowest such bond that we found in the perfect crystal, calculated likewise, has its own level (+2/0) 0.42 eV above the valence-band top. The defect's state in r²SCAN lies only 0.12 eV lower than it would with such holes in such bonds far away, so they are taken as the host's, and that method counts no charge from +2 up. By this method a hole also traps itself in the perfect crystal, by 0.57 eV, so no more than the rest of its depth binds it to the defect. Whether a charge more positive than 0 is stable isn't known, since that turns on an energy that this method can't give.", "These numbers aren't settled, and are only for information. With the Fermi level at the valence-band top, the formation energy came out at 3.58 eV at a charge of +2 and 3.76 eV at +1. Counted from the valence-band top, the runs put the level (+2/+1) at 0.19 eV, the level (+1/0) at 0.78 eV and the level (0/−1) at 0.80 eV.", "O₂ is taken as no richer than at 1000 K and 1 bar, and all else is at 0 K. With the Fermi level less than 2.75 eV below the conduction-band bottom its energy is below zero, so it would form until it had pushed the Fermi level back.", "The charge −1 is stable by only 0.26 eV, which is within this method's error, so it may not be stable at all. HSE06 often makes so wide a gap too narrow, by a few tenths of an eV or, in the widest, by over 2 eV, so levels may lie further from one edge or both than is given, and one just inside the true gap may be missed. The edges' error also passes into the formation energies of charged states, and of those with a shallow or localised carrier.", "The chemical potentials rest on energies at 0 K in r²SCAN, by our DFT code, of the elements, the host and any competing phases, each relaxed within its symmetry and searched for lower magnetic states in small cells. Those phases were picked from lists of known and predicted crystals by earlier calculations and learned potentials' estimates, so one may have been missed. Unmeasured cells that seem to be only the host with a little of the guest weren't counted.", "By these energies, which may misrank them, this crystal lies at least 21 meV per atom above another form of its formula. Competing phases that are at least four fifths that formula were raised by as much for that part of their atoms, or that difference would count many times over.", "Between the charges +2 and +1 this Sr's Bader charge changes by only 0.01 e, so the carriers that make that difference probably lie mostly on the host's atoms.", "Between the charges +1 and 0 this Sr's Bader charge changes by only 0.01 e, so the carriers that make that difference probably lie mostly on the host's atoms.", "Between the charges 0 and −2 this Sr's Bader charge changes by only 0.03 e, so the carriers that make that difference probably lie mostly on the host's atoms."], "on HSE06": ["Our DFT code then relaxed the perfect cell and eight of the defect's structures in HSE06, on the same lattice. The perfect cell's atoms moved by up to 0.01 Å, which gained 0.01 eV, and the defect's structures were given the same moves beforehand. The valence-band top and the gap of 6.09 eV are HSE06's by our DFT code for the crystal's own cell, whose atoms were relaxed likewise, but on a k-mesh and with its symmetry kept. That widened the gap by 0.01 eV.", "The study in r²SCAN has these doubts. At a charge of +1, but for the move of the valence-band top to HSE06's, holes are bound hardly more deeply than in the perfect crystal, if at all, and may lie on the host. So that charge isn't counted. At a charge of +2, some of the holes are in a bond between the host's own O atoms. In r²SCAN the lowest such bond that we found in the perfect crystal, calculated likewise, has its own level (+2/0) 0.42 eV above the valence-band top. The defect's state in r²SCAN lies only 0.12 eV lower than it would with such holes in such bonds far away, so they are taken as the host's, and that method counts no charge from +2 up. By this method a hole also traps itself in the perfect crystal, by 0.57 eV, so no more than the rest of its depth binds it to the defect. Whether a charge more positive than 0 is stable isn't known, since that turns on an energy that this method can't give. The hybrid started only from what was supplied, and from that study's structures, so a level beside a charge of +1 isn't settled here either.", "At a charge of +2, some of the holes are in a bond between the host's own O atoms. In HSE06 the lowest such bond that we found in the perfect crystal, calculated likewise, has its own level (+2/0) 0.56 eV above the valence-band top. The defect's state in HSE06 lies only 0.14 eV lower than it would with such holes in such bonds far away, so they are taken as the host's, and that method counts no charge from +2 up. Whether a charge more positive than +1 is stable isn't known.", "At each structure's end our DFT code searched for a lower electronic state, with the net spin free. The atoms were held in that search, so it can miss a state that is lower only once they have moved. For the states that count it found none more than 0.03 eV lower.", "Last, this hybrid relaxed the defect straight from each supplied structure. At +1 and 0 that gave the state that counts, whose gain on relaxing is from there.", "With r²SCAN, VASP also relaxed the states that are stable or nearly so in a larger supercell, of 192 atoms whose images lie 14.3 Å apart, and corrected them likewise. That changed their energies by +0.13 eV at +2, −0.05 eV at +1, −0.01 eV at 0, −0.01 eV at −1 and −0.07 eV at −2. HSE06 wasn't run in that cell, and its energies at those charges are given the same changes. A still larger cell might move a level by up to as much again, either way. Any other charge takes the change of the nearest one that was repeated without a trapped carrier. Where its own hole is spread and not trapped, that state takes the change of the one without it.", "As the Fermi level rises through the gap, the defect's charge seems to go from +2 to +1, then 0, then −2. (+2/+1) isn't settled, and came out 0.52 eV above the valence-band top and 5.57 eV below the conduction-band bottom. (+1/0) isn't settled, and came out 0.73 eV above the valence-band top and 5.36 eV below the conduction-band bottom. (0/−2) lies 1.19 eV above the valence-band top and 4.90 eV below the conduction-band bottom. It takes more than one electron at once (negative U), and there the charge −1 lies 0.12 eV higher.", "Counting from the valence-band top, the study from r²SCAN's energies, in HSE06's gap of 6.08 eV on r²SCAN's structure, has (+2/+1) at 0.19 eV; (+1/0) at 0.78 eV; (0/−1) unsettled at 0.80 eV; (−1/−2) at 1.32 eV. That study's energy at a charge of −1 isn't plain r²SCAN's, whose self-interaction tends to spread a carrier. The trapped hole's energy is taken from its orbital, as calculated in the same structure without that carrier. Not all of that study's levels are settled.", "At a charge of −2, it has 7 O at 2.24 to 2.44 Å, where Hf had 7 O at 2.03 to 2.24 Å. At a charge of 0, it has 7 O at 2.32 to 2.63 Å, where Hf had 7 O at 2.03 to 2.24 Å, and lies 0.3 Å off the site, and one O atom has moved 0.9 Å away from the defect's site, and two O have formed a bond of 1.45 Å. At a charge of +1, with one unpaired electron and 69% of the atoms' spin on one O, it has 8 O at 2.33 to 2.80 Å, where Hf had 7 O at 2.03 to 2.24 Å, and lies 0.3 Å off the site, and one O atom has moved 0.9 Å away from the defect's site, and two O have formed a bond of 1.45 Å. At a charge of +2, it has 8 O at 2.37 to 2.66 Å, where Hf had 7 O at 2.03 to 2.24 Å, and lies 0.6 Å off the site, and 2 O atoms have moved 0.9 to 1.0 Å off their sites, and two O have formed a bond of 1.44 Å.", "The defect's own relaxation in HSE06 gained 0.09 eV at +2, 0.45 eV at +1, 0.47 eV at 0, 0.02 eV at −1 and 0.01 eV at −2. With self-interaction taken out, the study in r²SCAN traps a hole 1.32 eV from the valence-band top, at a charge of −1. Methods can differ by half an eV or more on such a carrier, even on one structure.", "The following capture's numbers are only for information, and aren't settled, since one of its two states isn't counted as stable. At a charge of 0 the defect can capture an electron from the conduction-band bottom, which frees 4.78 eV. The atoms then move, by 7.0 amu^½ Å in mass-weighted distance, and give 4.35 eV to phonons, so the emission peaks at 0.43 eV. Of that relaxation, 0.23 eV is the correction for the cell's size, mostly for the ions' polarisation beyond it. The motion and its forces are only those within the cell. By the forces that set off that motion, the phonons' mean energy is 85 meV, and so the Huang–Rhys factor is 51. That makes the band 1.43 eV wide at half its height in the cold, and 1.49 eV at 300 K. The two states' parabolas cross 0.01 eV up, which is the classical barrier to capture without light. Any error in HSE06's gap passes into these energies. This capture is at the level (0/−1), 1.31 eV above the valence-band top and 4.78 eV below the conduction-band bottom. That isn't among the levels above, since the state at a charge of −1 misses being stable by 0.12 eV where it comes nearest. In that state, with one unpaired electron and 88% of the atoms' spin on two O, it has 7 O at 2.31 to 2.46 Å, where Hf had 7 O at 2.03 to 2.24 Å.", "HSE06 often makes so wide a gap too narrow, by a few tenths of an eV or, in the widest, by over 2 eV, so levels may lie further from one edge or both than is given, and one just inside the true gap may be missed.", "The search can miss holes that are trapped on separate anions, and the hybrid was given a further start for them only where its notes say so, on one choice of atoms. So a state with several holes may lie lower than any here, by some tenths of an eV or more, which would move or add levels on the valence band's side."], "on DD-RSH-CAM": ["Our DFT code then relaxed the perfect cell and eight of the defect's structures in DD-RSH-CAM, on the same lattice. The perfect cell's atoms moved by up to 0.01 Å, which gained 0.03 eV, and the defect's structures were given the same moves beforehand. The valence-band top and the gap of 7.12 eV are DD-RSH-CAM's by our DFT code for the crystal's own cell, whose atoms were relaxed likewise, but on a k-mesh and with its symmetry kept. That widened the gap by 0.03 eV. DD-RSH-CAM's share of exact exchange falls from 100% at short range to 21% at long range, which is the inverse of the crystal's electronic permittivity, and is half way between at 0.3 Å. Where a band edge is made of d levels whose shell isn't full, DD-RSH-CAM's gap can be far too wide: by 1 to 3 eV in the monoxides from MnO to NiO (Liu et al., 2020, J. Phys.: Condens. Matter 32, 015502). In our tests it is 0.7 eV too wide in TiO₂, whose shell is empty, and in LiCoO₂, whose cobalt has no moment, it is 6.5 eV where HSE06 gives 4.2.", "The study in r²SCAN has these doubts. At a charge of +1, but for the move of the valence-band top to HSE06's, holes are bound hardly more deeply than in the perfect crystal, if at all, and may lie on the host. So that charge isn't counted. At a charge of +2, some of the holes are in a bond between the host's own O atoms. In r²SCAN the lowest such bond that we found in the perfect crystal, calculated likewise, has its own level (+2/0) 0.42 eV above the valence-band top. The defect's state in r²SCAN lies only 0.12 eV lower than it would with such holes in such bonds far away, so they are taken as the host's, and that method counts no charge from +2 up. By this method a hole also traps itself in the perfect crystal, by 0.57 eV, so no more than the rest of its depth binds it to the defect. Whether a charge more positive than 0 is stable isn't known, since that turns on an energy that this method can't give. The hybrid started only from what was supplied, and from that study's structures, so a level beside a charge of +1 isn't settled here either.", "At a charge of +2, some of the holes are in a bond between the host's own O atoms. In DD-RSH-CAM the lowest such bond that we found in the perfect crystal, calculated likewise, has its own level (+2/0) 1.28 eV above the valence-band top. The defect's state in DD-RSH-CAM lies about as low as it would with such holes in such bonds far away, so they are taken as the host's, and that method counts no charge from +2 up. Whether a charge more positive than +1 is stable isn't known.", "At each structure's end our DFT code searched for a lower electronic state, with the net spin free. The atoms were held in that search, so it can miss a state that is lower only once they have moved. For the states that count it found none more than 0.03 eV lower.", "Last, this hybrid relaxed the defect straight from each supplied structure. At +1 and 0 that gave the state that counts, whose gain on relaxing is from there.", "With r²SCAN, VASP also relaxed the states that are stable or nearly so in a larger supercell, of 192 atoms whose images lie 14.3 Å apart, and corrected them likewise. That changed their energies by +0.13 eV at +2, −0.05 eV at +1, −0.01 eV at 0, −0.01 eV at −1 and −0.07 eV at −2. DD-RSH-CAM wasn't run in that cell, and its energies at those charges are given the same changes. A still larger cell might move a level by up to as much again, either way. Any other charge takes the change of the nearest one that was repeated without a trapped carrier. Where its own hole is spread and not trapped, that state takes the change of the one without it.", "As the Fermi level rises through the gap, the defect's charge seems to go from +2 to +1, then 0, then −2. (+2/+1) isn't settled, and came out 1.02 eV above the valence-band top and 6.10 eV below the conduction-band bottom. (+1/0) isn't settled, and came out 1.57 eV above the valence-band top and 5.56 eV below the conduction-band bottom. (0/−2) lies 1.90 eV above the valence-band top and 5.23 eV below the conduction-band bottom. It takes more than one electron at once, but there the charge −1 lies 0.07 eV higher, so near that a negative U isn't shown.", "Counting from the valence-band top, the study from r²SCAN's energies, in HSE06's gap of 6.1 eV, has (+2/+1) at 0.19 eV; (+1/0) at 0.78 eV; (0/−1) unsettled at 0.80 eV; (−1/−2) at 1.32 eV. That puts (+2/+1) 5.90 eV, (+1/0) 5.30 eV and (−1/−2) 4.77 eV below HSE06's conduction-band bottom. That study's energy at a charge of −1 isn't plain r²SCAN's, whose self-interaction tends to spread a carrier. The trapped hole's energy is taken from its orbital, as calculated in the same structure without that carrier. Not all of that study's levels are settled.", "At a charge of −2, it has 7 O at 2.24 to 2.45 Å, where Hf had 7 O at 2.03 to 2.25 Å. At a charge of 0, it has 7 O at 2.32 to 2.66 Å, where Hf had 7 O at 2.03 to 2.25 Å, and lies 0.3 Å off the site, and one O atom has moved 0.9 Å away from the defect's site, and two O have formed a bond of 1.44 Å. At a charge of +1, with one unpaired electron and 78% of the atoms' spin on one O, it has 8 O at 2.33 to 2.81 Å, where Hf had 7 O at 2.03 to 2.25 Å, and lies 0.3 Å off the site, and one O atom has moved 0.9 Å away from the defect's site, and two O have formed a bond of 1.44 Å. At a charge of +2, it has 8 O at 2.37 to 2.64 Å, where Hf had 7 O at 2.03 to 2.25 Å, and lies 0.6 Å off the site, and 2 O atoms have moved 0.9 to 1.0 Å off their sites, and two O have formed a bond of 1.43 Å.", "The defect's own relaxation in DD-RSH-CAM gained 0.12 eV at +2, 0.50 eV at +1, 0.48 eV at 0, 0.07 eV at −1 and 0.01 eV at −2. With self-interaction taken out, the study in r²SCAN traps a hole 1.32 eV from the valence-band top, at a charge of −1. Methods can differ by half an eV or more on such a carrier, even on one structure.", "The following capture's numbers are only for information, and aren't settled, since one of its two states isn't counted as stable. At a charge of 0 the defect can capture an electron from the conduction-band bottom, which frees 5.16 eV. The atoms then move, by 6.9 amu^½ Å in mass-weighted distance, and give 4.57 eV to phonons, so the emission peaks at 0.58 eV. Of that relaxation, 0.24 eV is the correction for the cell's size, mostly for the ions' polarisation beyond it. The motion and its forces are only those within the cell. By the forces that set off that motion, the phonons' mean energy is 84 meV, and so the Huang–Rhys factor is 55. That makes the band 1.46 eV wide at half its height in the cold, and 1.51 eV at 300 K. The two states' parabolas cross 0.02 eV up, which is the classical barrier to capture without light. Any error in DD-RSH-CAM's gap passes into these energies. This capture is at the level (0/−1), 1.97 eV above the valence-band top and 5.16 eV below the conduction-band bottom. That isn't among the levels above, since the state at a charge of −1 misses being stable by 0.07 eV where it comes nearest. In that state, with one unpaired electron and 90% of the atoms' spin on two O, it has 7 O at 2.31 to 2.46 Å, where Hf had 7 O at 2.03 to 2.25 Å.", "The search can miss holes that are trapped on separate anions, and the hybrid was given a further start for them only where its notes say so, on one choice of atoms. So a state with several holes may lie lower than any here, by some tenths of an eV or more, which would move or add levels on the valence band's side."]}, "run_times": ["HSE06 single point, with a search for lower states, in our DFT code, 2 runs (96 atoms): 877 to 1,453 s each on 8 vCPUs (AMD EPYC, Intel Xeon).", "HSE06 relaxation, with a search for lower states, in our DFT code, 9 runs (96 atoms): 593 to 5,099 s each on 8 vCPUs (AMD EPYC, Intel Xeon).", "HSE06 band edges of the host in our DFT code (12 atoms): 23 s on 16 vCPUs (AMD EPYC).", "HSE06 relaxation of the host's own cell in our DFT code (12 atoms): 108 s on 8 vCPUs (Intel Xeon).", "HSE06 band edges of the host in our DFT code (12 atoms): 85 s on 8 vCPUs (Intel Xeon).", "DD-RSH-CAM single point, with a search for lower states, in our DFT code, 2 runs (96 atoms): 1,168 to 4,529 s each on 8 vCPUs (AMD EPYC, Intel Xeon).", "DD-RSH-CAM relaxation, with a search for lower states, in our DFT code, 9 runs (96 atoms): 1,048 to 7,324 s each on 8 vCPUs (AMD EPYC, Intel Xeon).", "DD-RSH-CAM band edges of the host in our DFT code (12 atoms): 36 s on 16 vCPUs (AMD EPYC).", "DD-RSH-CAM relaxation of the host's own cell in our DFT code (12 atoms): 129 s on 8 vCPUs (AMD EPYC).", "DD-RSH-CAM band edges of the host in our DFT code (12 atoms): 186 s on 8 vCPUs (Intel Xeon).", "HSE06 single point of a reference in our DFT code, 2 runs (1 to 2 atoms): 17 to 61 s each on 8 vCPUs (AMD EPYC).", "r²SCAN single point, with a search for lower states, in our DFT code, 6 runs (96 atoms): 80 to 336 s each on 8 vCPUs (AMD EPYC, Intel Xeon).", "r²SCAN single point of a reference in our DFT code, 2 runs (1 to 2 atoms): 3 to 7 s each on 8 vCPUs (AMD EPYC).", "G₀W₀ of the host in our DFT code (12 atoms): 14 s on 16 vCPUs (AMD EPYC).", "G₀W₀ of a doped supercell in our DFT code (96 atoms): 159 s on 16 vCPUs (AMD EPYC)."]}